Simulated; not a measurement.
{"formula": "CuAu5", "space_group": "C2/m", "property": "plasma frequency and Fermi velocity", "method": {"name": "r²SCAN", "program": "The DFT code and BoltzTraP2 26.3.1", "known_error": "In our tests on 28 metals, its plasma frequencies missed the measured ones by 13% in the median and were mostly too high, most of all in the magnets Fe and FeSn, at 1.7 and 2.6 times the measured."}, "notes": ["BoltzTraP2 interpolated the bands from 4483 irreducible k-points. The sums over the Fermi surface are at 300 K, without spin–orbit coupling. The plasma frequency is Drude's, unscreened. All electrons are taken to have one mean free path λ, which isn't calculated. Correlations that make electrons heavier are left out."], "caution": "The crystal's structure or ground state is in some doubt; see the notes after the results.", "values": {"plasma_frequency_eV": 8.18, "rms_fermi_velocity_1e5_m_per_s": 12.4, "resistivity_times_mean_free_path_1e-16_ohm_m2": 9.36, "lowest_plasma_frequency_eV": 7.94, "highest_plasma_frequency_eV": 8.43, "resistivity_times_mean_free_path_along_best_axis_1e-16_ohm_m2": 8.59, "resistivity_times_mean_free_path_along_worst_axis_1e-16_ohm_m2": 10.1}, "structure": {"cell": {"a": 12.22, "b": 2.899, "c": 5.807, "beta": 103.59}, "sites": [["Cu", "2a", 0, 0, 0], ["Au", "2c", 0, 0, 0.5], ["Au", "4i", 0.3371, 0, 0.6769], ["Au", "4i", 0.3404, 0, 0.1595]], "relaxed_in": "r²SCAN", "starting_structure": "a calculated one from the Alexandria database"}, "ground_state": {"method": "r²SCAN", "program": "dft", "energy_above_hull_meV_per_atom": 19, "magnetic_order": "none"}, "notes_on_the_results": {"notes": ["The plasma frequency is 8.43 eV along b, 8.17 at 3° from c and 7.94 at 3° from the normal to the bc plane, with a root mean square of 8.18. On their own k-mesh, these sums have 0.28 states per eV and atom at the Fermi level.", "The resistivity times λ is 8.59 × 10⁻¹⁶ Ω m² along b, 9.51 along c and 10.1 normal to the bc plane, with a harmonic mean of 9.36.", "The remaining notes are on the crystal's structure and ground state.", "The crystal's relaxation began in space group Cm with 6 atoms in the primitive cell, and ended within 0.03 Å of the higher symmetry of space group C2/m.", "Another structure of this formula, one from Alexandria in space group P4/mmm, lies 18 meV per atom below the crystal."]}, "run_times": {"this_property": ["r²SCAN single point with band energies, 11 runs (6 atoms, 540 k-points): from 6 s (bands at 214 k-points) to 23 s (bands at 1,121 k-points) on 16 vCPUs, summing to 2.3 min.", "BoltzTraP2, band interpolation and Boltzmann transport, 3 runs (6 atoms, 6 bands): from 14 s (214 irreducible k-points) to 21 s (1,594 irreducible k-points) on 4 vCPUs (AMD EPYC), summing to 51 s.", "BoltzTraP2, band interpolation and Boltzmann transport (6 atoms, 6 bands, 4,483 irreducible k-points): 49 s on 32 vCPUs (AMD EPYC).", "Together these used 67 vCPU-minutes."]}}